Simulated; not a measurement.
{"formula": "Cs2MgCd2Se4", "space_group": "C2/m", "property": "refractive index and optical absorption", "method": {"name": "r²SCAN+rVV10 by independent particles, moved to HSE06's gap, without excitons, local fields, phonons or spin–orbit coupling", "program": "dft", "known_error": "In our tests on 54 crystals with direct gaps over 1.2 eV, it missed the refractive index measured below the gap by 3% on average, while Abbe numbers were about a quarter too high, and absorption near the edge was often only half the measured."}, "notes": ["The onsets share the error of HSE06's gap. In our tests on 150 semiconductors to which it gave 1 to 4 eV, HSE06 missed the measured gap by 0.3 eV on average, and was up to about 1 eV too narrow in ionic ones.", "The remaining notes are on the crystal's structure and ground state.", "The gap in r²SCAN+rVV10 is typically 20 to 30% too narrow, by our tests."], "caution": "Some of these results are doubtful; see the notes after them.", "structure": {"cell": {"a": 16.557, "b": 4.16, "c": 8.224, "beta": 106.61}, "sites": [["Cs", "4i", 0.1235, 0, 0.5436], ["Mg", "2a", 0, 0, 0], ["Cd", "4i", 0.3318, 0, 0.0206], ["Se", "4i", 0.2082, 0, 0.1874], ["Se", "4i", 0.4863, 0, 0.2114]], "relaxed_in": "r²SCAN+rVV10", "starting_structure": "a calculated one from the Alexandria database"}, "values": {"refractive_index_at_long_wavelengths": 2.26, "electronic_permittivity": 5.13, "refractive_index_at_589_nm": 2.41, "refractive_index_at_589_nm_by_polarisation": {"at 5° from c": 2.37, "along b": 2.39, "nearly perpendicular to the bc plane": 2.46}, "birefringence_at_long_wavelengths": 0.07, "birefringence_at_589_nm": 0.093, "abbe_number": null, "onset_of_direct_absorption_at_1_per_μm_eV": 2.71, "onset_above_band_gap_eV": 0.1, "onset_of_direct_absorption_at_10_per_μm_eV": 3.72, "direct_absorption_at_589_nm_per_μm": 0, "efficiency_of_an_ideal_solar_cell_0.5_μm_thick_by_direct_absorption_percent": 8.6}, "ground_state": {"method": "r²SCAN+rVV10", "program": "dft", "energy_above_hull_meV_per_atom": 47, "magnetic_order": "none"}, "notes_on_the_results": {"notes": ["Every transition is moved up by 0.43 eV, which makes the least direct gap 2.60 eV, as in HSE06. That is also its band gap.", "The transition across r²SCAN+rVV10's least direct gap, at Γ, is allowed: its Kane energy 2|p|²/m is 2.14 eV, as a mean over polarisations. Another strong transition lies only 0.10 eV higher, and isn't counted.", "Some polarisation reaches 1 per μm at 2.63 eV, and at 2.93 eV all of them do, a spread of 0.30 eV. The first polarisation lies at 34° from c and the last at 49° from c, 82° apart.", "Up to 10 eV, the mean ε₂, smoothed by 0.1 eV, has a peak of 8.1 at 5.0 eV.", "The mean index rises by 0.1443 from 656 to 486 nm, for an Abbe number of 9.7, which doesn't count, since the crystal absorbs at or near those wavelengths.", "Sunlight (AM1.5G) offers 5.0 mA/cm² above the band gap of 2.60 eV, of which a film 500 nm thick on a mirror, with no reflection at its front, absorbs 4.1. With only the radiative loss of a perfect absorber with that gap, a film's efficiency would be 8.6%.", "Spin–orbit coupling, which is left out, narrows the band gap by 0.08 eV, and may move the onsets by as much."]}, "run_times": {"this_property": ["HSE06 single point with band energies (9 atoms, 36 k-points, bands at 4 k-points): 25 s on 16 vCPUs (Intel Xeon).", "r²SCAN+rVV10 single point with independent-particle optics (9 atoms, 80 k-points, 114 bands, k·p interpolation between the k-points): 2.2 min on 4 vCPUs (Intel Xeon).", "r²SCAN+rVV10 single point with independent-particle optics (9 atoms, 80 k-points, 1 k-point for the optics, 18 empty bands): 76 s on 4 vCPUs (Intel Xeon).", "Together these used 20 vCPU-minutes."]}}